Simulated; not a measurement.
{"formula": "Ca3Rh2P2", "space_group": "Pbcm", "property": "Bader charges", "method": {"name": "r²SCAN, with Bader's analysis of the density", "program": "our DFT code", "known_error": "In our tests on over 100 crystals, our DFT code's and VASP's mean charges of an element differed by 0.01 e in the median, and by about 0.3 e at most, in perchlorates, where our DFT code's match a calculation with all the electrons."}, "notes": ["Sites are numbered by element in the order of the structure's list, and are given only where an element's atoms differ by 0.05 e or more.", "A Bader charge is not an oxidation state: in a salt it's usually smaller, and in an alloy it also counts how the atoms share the space.", "Our own script averages the atoms' charges, and gives any maximum of the density on a bond between two like atoms of a non-metal or metalloid to those atoms.", "Electrons between the atoms, as in an electride, count as an atom's unless the density has a maximum there."], "values": {"mean_charges_e": {"Ca": 1.35, "Rh": -0.86, "P": -1.16}, "charges_of_unlike_sites_e": {"P1": -0.75, "P2": -1.57}, "mean_basin_volumes_Å3": {"Ca": 13.9, "Rh": 23.3, "P": 25.2}}, "structure": {"cell": {"a": 5.536, "b": 7.746, "c": 12.935}, "sites": [["Ca", "4d", 0.134, 0.2404, 0.25], ["Ca", "8e", 0.3724, 0.6188, 0.6058], ["Rh", "8e", 0.1329, 0.5198, 0.0858], ["P", "4c", 0.0826, 0.25, 0], ["P", "4d", 0.345, 0.5908, 0.25]], "relaxed_in": "r²SCAN", "starting_structure": "a calculated one from the Alexandria database"}, "ground_state": {"method": "r²SCAN", "program": "our DFT code", "energy_above_hull_meV_per_atom": 0, "magnetic_order": "none"}, "run_times": {"this_property": ["Our DFT code, r²SCAN single point with Bader charges (28 atoms, 168 k-points): 71 s on 16 vCPUs (Intel Xeon)."]}}